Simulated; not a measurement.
{"formula": "Y2Ni3Si", "space_group": "P6_3/mmc", "property": "optical response and colour of a metal", "method": {"name": "r²SCAN", "program": "dft", "known_error": "In our tests on 21 metals, its reflectance near 633 nm missed the measured one by 4 percentage points in the median, but by 19 to 28 in copper, TiN and AuAl₂, and in an earlier test by 38 in VN."}, "notes": ["The spectrum is that of independent particles, without local fields or spin–orbit coupling. The free electrons' damping isn't calculated, but taken as 0.1 eV. The transitions between bands are smeared by 0.1 eV, and their lifetimes, which would smooth peaks and dips, are left out.", "A reflectance is a flat surface's at normal incidence, and the colour is that of its mirror reflection in daylight. They and ε are means over polarisations. The film is free-standing and has that mean ε, and the sunlight is AM1.5G. The sphere is far smaller than the wavelength, and a value for a range is a mean over photon energy.", "The lowest plasmon is taken as the first energy at which ε₁ rises through zero with an ε₂ under 2, or under 5 if that zero is sharp. The strongest peak of energy loss can lie far higher. Over 8 eV ε₁ often grazes zero, so the plasmon can be many eV wide, and another zero could have counted. Its energy hasn't been tested against measurement."], "structure": {"cell": {"a": 5.197, "c": 7.941}, "sites": [["Y", "4f", "1/3", "2/3", 0.0576], ["Ni", "6h", 0.8363, 0.6726, 0.25], ["Si", "2a", 0, 0, 0]], "relaxed_in": "r²SCAN", "starting_structure": "a calculated one from the Alexandria database"}, "values": {"unscreened_plasma_energy_of_free_electrons_eV": 3.06, "least_unscreened_plasma_energy_over_polarisations_eV": 2.52, "polarisation_of_plasmon_and_onset": "along c", "lowest_plasmon_eV": 15.68, "interband_onset_eV": null, "reflectance_percent": {"450 nm": 53, "550 nm": 53, "633 nm": 53, "650 nm": 53}, "permittivity_at_633_nm": {"ε1": 2.1, "ε2": 21}, "interband_ε2": {"0.5 eV": 53, "0.75 eV": 43, "1 eV": 33, "1.25 eV": 33, "1.5 eV": 28, "2 eV": 21, "3 eV": 15, "5 eV": 7.3}, "colour_CIELAB": {"L*": 78, "a*": -1, "b*": 0, "C*": 1}, "sunlight_absorbed_by_an_opaque_piece_percent": 42, "daylight_through_a_10_nm_film_percent": 21, "width_of_hyperbolic_range_eV": 0.0, "absorption_of_a_small_sphere_in_water_um2_per_um3": {"400 to 700 nm": 14, "700 to 1350 nm": 4.8}, "mean_interband_ε2_from_800_to_2500_nm": 37}, "ground_state": {"method": "r²SCAN", "program": "dft", "energy_above_hull_meV_per_atom": 26, "magnetic_order": "none"}, "notes_on_the_results": {"notes": ["The free electrons' plasma energy is 3.06 eV (2.5 across c and 3.9 along c). The plasmon is given for light polarised along c, where the crystal conducts best. That polarisation's ε₁ first rises through zero at 1.84 eV, but with an ε₂ of 15 that is too damped to count as a plasmon. The lowest zero that is sharp, or has little loss, is the plasmon at 15.68 eV.", "For light polarised along c, the ε₂ of the transitions between bands is already over 1 at 0.3 eV, the lowest energy that is looked at, so no onset is given. A clear window, in which it stays under 1 just above the plasmon, is looked for only where the plasmon lies under 5 eV.", "The absorption of a small sphere of it in water has no strong, clear peak between 0.5 and 5 eV, but rises to 62 μm² per μm³ by 5 eV. The sphere's plasmon needs ε₁ near −3.5 and a small ε₂.", "From 0.48 eV to 1.83 eV, ε₁ is negative for one polarisation and positive for another, and that is the widest of several such stretches. But to count as hyperbolic it has to be larger in size than ε₂ in both, and no such range is 0.05 eV wide. Within that stretch it comes nearest at 1.02 eV, where ε is 12 + 31i across c and −14 + 38i along c."]}, "run_times": {"this_property": ["r²SCAN single point with independent-particle optics (12 atoms, 486 k-points, 191 bands, k·p interpolation between the k-points): 2.2 min on 4 vCPUs (AMD EPYC)."]}}